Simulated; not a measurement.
{"formula": "Pd4SnB", "space_group": "Cmc2_1", "property": "plasma frequency and Fermi velocity", "method": {"name": "r²SCAN", "program": "The DFT code and BoltzTraP2 26.3.1", "known_error": "In our tests on 28 metals, its plasma frequencies missed the measured ones by 13% in the median and were mostly too high, most of all in the magnets Fe and FeSn, at 1.7 and 2.6 times the measured."}, "notes": ["BoltzTraP2 interpolated the bands from 1326 irreducible k-points. The sums over the Fermi surface are at 300 K, without spin–orbit coupling. The plasma frequency is Drude's, unscreened. All electrons are taken to have one mean free path λ, which isn't calculated. Correlations that make electrons heavier are left out."], "values": {"plasma_frequency_eV": 4.07, "rms_fermi_velocity_1e5_m_per_s": 5.13, "resistivity_times_mean_free_path_1e-16_ohm_m2": 16.4, "lowest_plasma_frequency_eV": 3.48, "highest_plasma_frequency_eV": 4.84, "resistivity_times_mean_free_path_along_best_axis_1e-16_ohm_m2": 12.5, "resistivity_times_mean_free_path_along_worst_axis_1e-16_ohm_m2": 20.2}, "structure": {"cell": {"a": 4.36, "b": 14.92, "c": 5.635}, "sites": [["Pd", "4a", 0, 0.0283, 0], ["Pd", "4a", 0, 0.1741, 0.3783], ["Pd", "4a", 0, 0.2101, 0.8752], ["Pd", "4a", 0, 0.4104, 0.1373], ["Sn", "4a", 0, 0.3689, 0.6228], ["B", "4a", 0, 0.0971, 0.6715]], "relaxed_in": "r²SCAN", "starting_structure": "a calculated one from the Alexandria database"}, "ground_state": {"method": "r²SCAN", "program": "dft", "energy_above_hull_meV_per_atom": 72, "magnetic_order": "none"}, "notes_on_the_results": {"notes": ["The plasma frequency is 4.84 eV along a, 3.76 along b and 3.48 along c, with a root mean square of 4.07. On their own k-mesh, these sums have 0.37 states per eV and atom at the Fermi level.", "The resistivity times λ is 12.5 × 10⁻¹⁶ Ω m² along a, 18.9 along b and 20.2 along c, with a harmonic mean of 16.4."]}, "run_times": {"this_property": ["r²SCAN single point with band energies, 8 runs (12 atoms, 240 k-points): from 10 s (bands at 83 k-points) to 61 s (bands at 509 k-points) on 16 vCPUs, summing to 4.8 min.", "BoltzTraP2, band interpolation and Boltzmann transport, 4 runs (12 atoms, 6 bands): from 6 s (83 irreducible k-points) to 12 s (1,326 irreducible k-points) on 4 vCPUs (AMD EPYC), summing to 33 s.", "Together these used 79 vCPU-minutes."]}}